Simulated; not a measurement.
{"formula": "Mn3Ge", "space_group": "Pm-3n", "property": "magnetic ground state among collinear orders", "method": {"name": "r²SCAN", "program": "dft", "known_error": "On metals of V to Ni other than oxides and halides in our tests, it told rightly whether a magnet has a net moment or is an antiferromagnet in 82 of 96, made strong magnets' net moments 14% too large on average, and gave moments to 13 of 22 that have no magnetic order. Its competing phases and elements may have used any of our builds. Put on one zero, their energies agreed within 0.13 meV per atom in nine of ten, but about one magnetic run in fifty ended in another state."}, "notes": ["The moments are spins alone, and a site's is that within a sphere whose radius is about 0.4 of its atom's shortest bond.", "Plain r²SCAN's moments in the antiferromagnetic metals that we tested were about right where the measured ones are large, but 1 to 2 μB too high where those are about 2 μB or less. Plain r²SCAN also gives moments, small or large, to many metals that have no magnetic order.", "r²SCAN's large moments on Mn made several metals' volumes over 5% too large in our tests."], "caution": "Some of these results are doubtful; see the notes after them.", "values": {"magnetic_order": "antiferromagnetic", "kind_of_order_is_decided_in_this_method": false, "net_moment_μB_per_formula_unit": 0.0, "site_moments_μB": {"Mn": [3.28, -3.28]}, "list_of_orders": [{"order": "spins opposed in none of the Mn–Mn pairs at 2.41 Å and 2/3 at 2.95 Å", "energy_meV_per_magnetic_atom": -103}, {"order": "the ground state's order (spins opposed in half of the Mn–Mn pairs at 2.41 Å and half at 2.95 Å)", "energy_meV_per_magnetic_atom": -84}, {"order": "spins opposed in 2/3 of the Mn–Mn pairs at 2.41 Å and 2/3 at 2.95 Å", "energy_meV_per_magnetic_atom": -52}, {"order": "spins opposed in 1/3 of the Mn–Mn pairs at 2.41 Å and 1/3 at 2.95 Å", "energy_meV_per_magnetic_atom": -41}, {"order": "parallel spins", "energy_meV_per_magnetic_atom": 0}, {"order": "spins opposed in all of the Mn–Mn pairs at 2.41 Å and half at 2.95 Å", "energy_meV_per_magnetic_atom": 7.1}]}, "measured": ["Measured on Mn3Ge (D0_22, I4/mmm): saturation moment per atom 0.23 μB (298 K, composition Mn3.4Ge)."], "structure": {"cell": {"a": 4.821}, "sites": [["Mn", "6c", 0.25, 0, 0.5], ["Ge", "2a", 0, 0, 0]], "relaxed_in": "r²SCAN", "starting_structure": "a calculated one from the Alexandria database"}, "ground_state": {"method": "r²SCAN", "program": "dft", "energy_above_hull_meV_per_atom": 74}, "notes_on_the_results": {"notes": ["By their coarse meshes of k-points, the list's energies can be several meV off.", "Another structure of this formula, one from our own calculations in space group I4/mmm, lies 68 meV per atom below the crystal.", "Another structure of this formula, one from the Materials Project in space group Pm-3m, lies 53 meV per atom below the crystal.", "The magnetic order is undecided, since the lowest states are too close to rank with confidence. One of them has a net moment of 3.6 μB per formula unit, and the values are for another. Spins are opposed in half of the Mn–Mn pairs at 2.41 Å and in half at 2.95 Å. The spins form (111) layers 1.4 Å apart, two up and two down.", "This is the lowest state found from 23 collinear starts. The list's distances and energies, per Mn, are from rougher runs with fewer k-points, on one structure close to the final one. With the two compared states relaxed and with the full k-points, this state lies 87 meV per Mn below parallel spins. The order that is lowest in the list ends 2.4 meV per Mn above this one.", "By our own fit to the orders' energies, the couplings compete. So a non-collinear order, which this search leaves out, may be lower.", "In its magnetic order, a distortion strains the crystal by up to 1.8% and shifts atoms by up to 0.05 Å, which is averaged out in the structure that is given."]}}